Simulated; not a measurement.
{"formula": "Mg15Bi", "space_group": "P-6m2", "property": "Bader charges", "method": {"name": "r²SCAN, with Bader's analysis of the density", "program": "our DFT code", "known_error": "In our tests on over 100 crystals, our DFT code's and VASP's mean charges of an element differed by 0.01 e in the median, and by about 0.3 e at most, in perchlorates, where our DFT code's match a calculation with all the electrons."}, "notes": ["A Bader charge is not an oxidation state: in a salt it's usually smaller, and in an alloy it also counts how the atoms share the space.", "Our own script averages the atoms' charges, and gives any maximum of the density on a bond between two like atoms of a non-metal or metalloid to those atoms.", "Electrons between the atoms, as in an electride, count as an atom's unless the density has a maximum there.", "The values leave out spin–orbit coupling."], "caution": "Some of these results are doubtful; see the notes after them.", "values": {"mean_charges_e": {"Mg": null, "Bi": -2.56}, "mean_basin_volumes_Å3": {"Mg": 17.4, "Bi": 52.2}, "electrons_outside_the_atoms_per_formula_unit": null}, "structure": {"cell": {"a": 6.395, "c": 10.392}, "sites": [["Mg", "1a", 0, 0, 0], ["Mg", "2h", "1/3", "2/3", 0.2493], ["Mg", "3j", 0.5001, 0.4999, 0], ["Mg", "3k", 0.4989, 0.5011, 0.5], ["Mg", "6n", 0.8311, 0.1689, 0.247], ["Bi", "1b", 0, 0, 0.5]], "relaxed_in": "r²SCAN", "starting_structure": "a calculated one from the Materials Project"}, "ground_state": {"method": "r²SCAN", "program": "our DFT code", "energy_above_hull_meV_per_atom": 36, "magnetic_order": "none"}, "notes_on_the_results": {"notes": ["The density has maxima away from the nuclei, whose 5.34 electrons per formula unit belong to no atom.", "Some are so faint that a small change of the density could remove them. Mg has +0.53 e with them and about +0.17 without, so its charge is not settled.", "The basins leave out 15% of the cell, where the density is under 0.001 electrons per bohr³ or belongs to no atom."]}, "run_times": {"this_property": ["Our DFT code, r²SCAN single point with Bader charges (16 atoms, 847 k-points): 35 s on 16 vCPUs (AMD EPYC)."]}}